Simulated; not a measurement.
{"formula": "KH2C10O8S4", "space_group": "P-1", "property": "plasma frequency and Fermi velocity", "method": {"name": "r²SCAN", "program": "The DFT code and BoltzTraP2 26.3.1", "known_error": "In our tests on 28 metals, its plasma frequencies missed the measured ones by 13% in the median and were mostly too high, most of all in the magnets Fe and FeSn, at 1.7 and 2.6 times the measured."}, "notes": ["BoltzTraP2 interpolated the bands from 866 irreducible k-points. The sums over the Fermi surface are at 300 K, without spin–orbit coupling. The plasma frequency is Drude's, unscreened. All electrons are taken to have one mean free path λ, which isn't calculated. Correlations that make electrons heavier are left out."], "caution": "Some of these results are doubtful; see the notes after them.", "values": {"plasma_frequency_eV": 1.0, "rms_fermi_velocity_1e5_m_per_s": 2.34, "resistivity_times_mean_free_path_1e-16_ohm_m2": 114, "lowest_plasma_frequency_eV": 0.02, "highest_plasma_frequency_eV": 1.73, "resistivity_times_mean_free_path_along_best_axis_1e-16_ohm_m2": 38.3, "resistivity_times_mean_free_path_along_worst_axis_1e-16_ohm_m2": null}, "structure": {"cell": {"a": 5.259, "b": 5.864, "c": 11.328, "alpha": 88.75, "beta": 85.54, "gamma": 84.88}, "sites": [["K", "1a", 0, 0, 0], ["H", "2i", 0.2449, 0.448, 0.8619], ["C", "2i", 0.0918, 0.5084, 0.4527], ["C", "2i", 0.3327, 0.2232, 0.7294], ["C", "2i", 0.3843, 0.4358, 0.2648], ["C", "2i", 0.4573, 0.6298, 0.3112], ["C", "2i", 0.4835, 0.3078, 0.1541], ["O", "2i", 0.1895, 0.2835, 0.8235], ["O", "2i", 0.3062, 0.0571, 0.6693], ["O", "2i", 0.3136, 0.6302, 0.9022], ["O", "2i", 0.3602, 0.1502, 0.1274], ["S", "2i", 0.1348, 0.3104, 0.3408], ["S", "2i", 0.2899, 0.7284, 0.4403]], "relaxed_in": "r²SCAN", "starting_structure": "a calculated one from the Materials Cloud three-dimensional crystals database, as copied in the data set Massive Atomic Diversity"}, "ground_state": {"method": "r²SCAN", "program": "dft", "energy_above_hull_meV_per_atom": 212, "magnetic_order": "none"}, "notes_on_the_results": {"notes": ["The plasma frequency is 1.73 eV along b, 0.13 at 4° from the normal to the bc plane and 0.02 normal to the ab plane, with a root mean square of 1.00. On their own k-mesh, these sums have 0.097 states per eV and atom at the Fermi level.", "The resistivity times λ is 38.3 × 10⁻¹⁶ Ω m² along b, 6400 at 4° from the normal to the bc plane and over 100000 normal to the ab plane, with a harmonic mean of 114. A product of over 999 isn't given as a value, since it is only rough, and the k-mesh's noise can make it far too low.", "A plasma frequency under 0.2 eV may be mostly the k-mesh's noise.", "Its free electrons move almost only along one direction. Such a metal often opens a gap by a Peierls distortion, which needs a larger cell or less symmetry than the relaxation allows.", "The remaining notes are on the crystal's structure and ground state.", "The ground state's Fermi level lies about 0.3 eV above a gap of about 1.5 eV, with 1 electron between them for every 25 atoms, and about 0.3 eV below a gap of about 1.1 eV, with 1 hole between them for every 25 atoms."]}, "run_times": {"this_property": ["r²SCAN single point with band energies, 5 runs (25 atoms, 144 k-points): from 16 s (bands at 320 k-points) to 46 s (bands at 866 k-points) on 16 vCPUs (AMD EPYC), summing to 2.4 min.", "BoltzTraP2, band interpolation and Boltzmann transport, 3 runs (25 atoms, 1 band): from 2 s (114 irreducible k-points) to 3 s (866 irreducible k-points) on 4 vCPUs (AMD EPYC), summing to 7 s.", "Together these used 39 vCPU-minutes."]}}